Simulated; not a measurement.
{"film": "amorphous In–Ga–Zn oxide (In:Ga:Zn = 1:1:4)", "defect": "an oxygen vacancy", "method": "Plane-wave PAW DFT in VASP 6.6.1, with the potentials In_d, Ga_d_GW, Zn, O and H, at 450 eV, in a periodic amorphous cell of about 72 metal atoms, made self-consistent at the one k-point (¼, ¼, ¼). Each run begins with a rough one in PBEsol, which in a charged cell gives a BRMIX warning, as it starts from neutral atoms. Every run is a single point at a structure that r²SCAN relaxed in our DFT code, in a cell that a learned potential had quenched. A defect's structure is a minimum from a search about one site. It needn't be the lowest there, nor its charge the stable one. The cell has one defect for about 100 O, and a uniform background cancels any charge. Its O are matched to the perfect film's by the least movement, which also names any vacant site, and a distance from the defect is from the nearest of that site and its H. r²SCAN and LAK are meta-GGAs, and HSE06 is a screened hybrid. A shift is a core electron's binding energy, as XPS sees it, less its element's mean in the perfect cell. An initial-state shift has no hole, and is that of the depth of r²SCAN's 1s level, for the metals too. A shift with the hole comes from the cost in total energy of taking an electron from one atom's O 1s, In 3d, Ga 2p or Zn 2p shell and out of the cell, while the valence electrons relax, without spin, and the atoms and the other core electrons are held. That cost less the 1s level's depth is set against its mean over eight O, or two atoms of that metal, drawn at random from the perfect cell, and the difference is added to the initial-state shift. A defect's cell is aligned with the perfect one on the levels of the half of the atoms that lie furthest from the defect. The atoms described are any hydroxyl's O, the nearest metal to any H on metal and, where electrons are trapped, the nearby metal or pair of metals whose spheres gain most s electrons in r²SCAN. Beside an H, those must also match the metals that hold the electrons in our DFT code. If that leaves no O or no metal, the most changed one is added, which is that within 4 Å whose 1s level the defect moves most, up or down. In, Ga and Zn count as bonded to O within 2.65, 2.35 and 2.5 Å, and to H within 2.45, 2.2 and 2.25, and H to O within 1.3.", "film's_making": "The film is modelled by 6 cubic, periodic and stoichiometric cells of 156 atoms, with no surface and no hydrogen of their own. A learned potential cooled each from a melt, at 10 K/ps from 1,900 to 700 K, at no pressure. 2 more of this film's cells were dropped for beginning to crystallise. r²SCAN relaxed the cells to zero pressure, though a cube keeps a shear stress of about 1 GPa, and aged them: it put a vacancy (neutral, and +2) or a proton at each O, or a hydride beside each metal atom, relaxed, undid that and relaxed again, and kept any form that was over 0.04 eV lower with no O–O or metal–metal bond. A wider search can still find lower ones. A sputtered or ALD film isn't made so, and its structure may differ.", "known_errors": "An initial-state shift can have the wrong sign beside a defect: in our first 450 or so defects, r²SCAN's hole added 0.4 to 1.0 eV at a hydroxyl, and took 0.3 to 1.0 eV from a metal with trapped electrons, 0.2 ± 0.1 from a hydride's metal and 0.1 ± 0.2 from an O beside a vacancy. Beside a charged defect that was alone, with no free carriers, the shifts would be roughly 0.2 eV higher for each positive charge and lower for each negative one, which can be 100% of them, and that isn't added. The few drawn atoms leave the zero of the shifts with a hole unsure by about 0.04 eV, or 8% of a shift of 0.5 eV. In five defects' cells, a cutoff of 600 eV or four k-points moved r²SCAN's shifts by at most 0.01 eV, or 2% of their mean size. Between gases, such shifts were within about 5% of those of PySCF with all electrons, though each metal had only two or three gases. No larger cell was tried, and no second code has repeated a film.", "lab_check": "Against hydroxyls' measured O 1s shifts in eight crystalline hydroxides and oxyhydroxides, r²SCAN's were 14% (0.16 eV) off on average, mostly too small, which passes our bar of 25%. LAK's and HSE06's were 12% off. In amorphous InGaZnO₄, ZnGa₂O₄ and ZnAl₂O₄, seven separations of O 1s from a metal's line, less the same in that metal's own oxide, were 92% (0.23 eV) off in r²SCAN, which misses that bar, though the sources themselves scatter by 0.1 to 0.3 eV. The shifts of metal–metal bonds in GaSe and InSe had the right sign and were 33% too small, but are too few for a test. No shift at a vacancy or a hydride was checked.", "series": "XPS shifts: oxygen vacancies in amorphous In–Ga–Zn oxide (In:Ga:Zn = 1:1:4)", "cell": {"name": "cell 1, site 131", "atoms_with_no_defect": "In12 Ga12 Zn48 O84", "side_Å": 12.49, "film's_density_g/cm³": 5.7}, "charge": "0", "metals_about_the_vacant_site_in_the_perfect_film": "Zn4", "atoms_within_4_Å_of_the_defect_or_described_below,_by_their_numbers_in_this_cell,_xyz_in_Å": "the vacant site: 0.00 0.00 0.00; Zn 70: 0.16 0.89 -1.18; Zn 33: -0.90 -1.48 -0.27; Zn 24: -1.40 0.58 1.08; O 113: 0.61 -2.79 -0.62; O 126: 1.51 2.39 -0.73; O 97: 1.43 0.09 -2.63; O 89: -1.20 2.51 1.43; O 149: -1.21 2.24 -1.89; Zn 26: 0.69 2.96 1.01; O 87: -1.18 0.09 3.01; O 143: 1.65 1.72 2.23; O 88: -1.45 -2.63 1.32; Zn 55: 3.00 0.86 1.20; O 108: -3.38 0.40 0.71; O 90: -2.44 -2.07 -1.38; In 10: 1.86 -1.92 -2.33; O 106: 3.51 0.08 -0.48; Zn 64: 2.84 1.37 -1.78; Zn 27: -1.66 3.25 -0.30; Zn 63: 0.59 0.88 3.55; Zn 57: -1.25 -1.83 3.11; O 72: 3.09 -1.03 2.03", "atoms": [{"line": "O 1s of atom 149", "is": "the most changed O within 4 Å", "neighbours_(and_how_many_O_each_metal_has)": "Ga at 1.90 Å (4 O), Zn at 1.94 Å (4 O), Zn at 1.98 Å (3 O), Zn at 2.05 Å (3 O)", "from_the_defect_Å": 3.17, "in_the_perfect_film": "Ga at 1.91 Å (4 O), Zn at 1.93 Å (4 O), Zn at 1.95 Å (4 O), Zn at 2.00 Å (3 O)", "moved_from_there_Å": 0.07, "initial-state_shift_in_r²SCAN_eV": 0.42, "of_which_the_change_from_the_perfect_film_eV": -0.3, "shift_with_the_hole_eV": {"r²SCAN": 0.44, "LAK": 0.43, "HSE06": 0.45}}, {"line": "Zn 2p of atom 33", "is": "a metal with a share of the trapped electrons", "neighbours": "O at 1.98, 2.03 and 2.03 Å; nearest metal Zn at 2.52 Å", "from_the_defect_Å": 1.76, "in_the_perfect_film": "O at 1.94, 1.97, 1.97 and 1.99 Å; nearest metal Zn at 2.85 Å", "moved_from_there_Å": 0.25, "s_electrons_gained_in_r²SCAN": 0.05, "initial-state_shift_in_r²SCAN_eV": 0.68, "of_which_the_change_from_the_perfect_film_eV": 0.76, "shift_with_the_hole_eV": {"r²SCAN": -0.04, "LAK": -0.11, "HSE06": -0.09}}, {"line": "Zn 2p of atom 24", "is": "a metal with a share of the trapped electrons", "neighbours": "O at 1.98, 2.00 and 2.02 Å; nearest metal Zn at 2.52 Å", "from_the_defect_Å": 1.86, "in_the_perfect_film": "O at 1.95, 1.97, 1.98 and 1.99 Å; nearest metal Zn at 2.85 Å", "moved_from_there_Å": 0.17, "s_electrons_gained_in_r²SCAN": 0.05, "initial-state_shift_in_r²SCAN_eV": 0.57, "of_which_the_change_from_the_perfect_film_eV": 0.72, "shift_with_the_hole_eV": {"r²SCAN": -0.1, "LAK": -0.16, "HSE06": -0.14}}], "other_atoms_within_4_Å": {"columns": "the atom (and its neighbours), its distance from the defect in Å, its initial-state shift in r²SCAN, and the change in that from the perfect film, in eV", "rows": ["Zn 70 (3 O, was 4 O) 1.48 0.83 0.63", "O 113 (In3Zn) 2.92 0.17 0.11", "O 126 (InZn3) 2.92 -0.42 -0.19", "O 97 (InZn3) 2.99 0.24 0.16", "O 89 (Zn4) 3.13 0.00 0.00", "Zn 26 (5 O) 3.20 -0.52 -0.07", "O 87 (Zn4) 3.23 -0.10 -0.07", "O 143 (InZn3) 3.27 -0.27 -0.15", "O 88 (InZn3) 3.28 -0.10 0.06", "Zn 55 (4 O) 3.34 0.13 0.03", "O 108 (Zn4) 3.47 0.04 -0.06", "O 90 (InZn3) 3.48 -0.40 -0.18", "In 10 (5 O, was 6 O) 3.54 0.24 -0.03", "O 106 (Zn4, was InZn3) 3.54 -0.28 -0.24", "Zn 64 (4 O) 3.62 -0.43 -0.33", "Zn 27 (4 O) 3.66 -0.13 -0.08", "Zn 63 (4 O) 3.70 -0.38 -0.18", "Zn 57 (4 O) 3.82 -0.11 -0.04", "O 72 (GaZn3) 3.84 0.09 -0.26"]}, "initial-state_shifts_in_r²SCAN_of_the_cell's_83_O": {"mean_change_from_the_perfect_film_of_the_12_within_4_Å_eV": -0.09, "greatest_eV": {"here": 0.71, "at_the_same_sites_in_the_perfect_film": 0.8}, "number_over_+0.8_eV": {"here": 0, "at_the_same_sites_in_the_perfect_film": 1}}, "mean_seconds_for_one_hole_on_16_vCPUs,_with_the_last_two_starting_from_r²SCAN's_orbitals": {"the start in PBEsol": 245, "r²SCAN": 410, "LAK": 488, "HSE06": 2775}, "run_times": ["r²SCAN ground state, with core levels and field gradients, in VASP, 2 runs (155 to 156 atoms): 591 to 739 s each on 16 vCPUs (AMD EPYC).", "single points with a core hole in r²SCAN, then LAK, then HSE06, in VASP, 3 runs (155 atoms): 3,471 to 4,304 s each on 16 vCPUs (AMD EPYC, Intel Xeon).", "LAK ground state, with core levels and field gradients, in VASP (155 atoms): 535 s on 16 vCPUs (AMD EPYC).", "HSE06 ground state, with core levels and field gradients, in VASP (155 atoms): 3,541 s on 16 vCPUs (AMD EPYC)."]}